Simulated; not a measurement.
{"formula": "VFe6Rh", "space_group": "P4/mmm", "property": "electric field gradients and quadrupole couplings", "method": {"name": "r²SCAN", "program": "dft", "known_error": "In our tests on 74 crystals, none a known magnet or with a U, 83 quadrupole couplings lay typically 10% from the measured ones, but small ones can be far off, and in four salts with nearly degenerate d orbitals Fe's Mössbauer splittings were mostly 1.6 to 3 times too large."}, "notes": ["The gradients are for atoms at rest. Vzz is the tensor's principal value of largest size. A coupling is the size of eQVzz/h, for the isotope's tabulated quadrupole moment Q (Stone, IAEA, INDC(NDS)-0833, 2021). A site's number counts its element's sites in the structure's order.", "The gradients are those of the magnetic state, whose order, uneven filling of the orbitals or slight distortion can give a site a gradient or an asymmetry that the structure's symmetry forbids. Where it makes a site's atoms differ, the largest is given. An NQR line leaves out the hyperfine field of that order, which would split it.", "The remaining notes are on the crystal's structure and ground state.", "r²SCAN puts the magnetic metals Cr, Fe and Co too low in energy beside many of their compounds, so one that has been made can seem unstable, most of all where that element is among its competing phases.", "r²SCAN can give a metal moments that are too large, or that the real one lacks, and can choose the wrong order."], "caution": "Some of these results are doubtful; see the notes after them.", "values": {"sites": {"V": {"Vzz_1e21_V_per_m2": 0.77, "asymmetry": 0.0, "Vzz_axis": "along c", "isotope": "51V", "quadrupole_coupling_size_MHz": 0.965, "highest_NQR_line_MHz": 0.207}, "Fe1": {"Vzz_1e21_V_per_m2": 0.8, "asymmetry": 0.0}, "Fe2": {"Vzz_1e21_V_per_m2": -0.7, "asymmetry": 0.0}, "Fe3": {"Vzz_1e21_V_per_m2": 1.74, "asymmetry": 0.49}, "Rh": {"Vzz_1e21_V_per_m2": -0.71, "asymmetry": 0.0}}}, "structure": {"cell": {"a": 4.102, "c": 5.877}, "sites": [["V", "1a", 0, 0, 0], ["Fe", "1b", 0, 0, 0.5], ["Fe", "1c", 0.5, 0.5, 0], ["Fe", "4i", 0, 0.5, 0.2473], ["Rh", "1d", 0.5, 0.5, 0.5]], "relaxed_in": "r²SCAN", "starting_structure": "a calculated one from the Open Quantum Materials Database"}, "ground_state": {"method": "r²SCAN", "program": "dft", "energy_above_hull_meV_per_atom": 23, "magnetic_order": "ferrimagnetic"}, "notes_on_the_results": {"notes": ["By Löwdin's projections, V's d orbitals hold 3.92 electrons, and dxy + dx²−y² − (dxz + dyz)/2 − dz² is +0.01, with z along the axis of Vzz. These counts move charge from anions to cations, so they compare only between sites with like neighbours, and to about 0.03 electron. A positive imbalance makes Vzz more positive, but uneven p orbitals, which aren't counted, often outweigh it.", "At Fe1, Fe2, Fe3 and Rh, a coarser mesh of k-points may change the gradient by up to a quarter, or by 0.04 × 10²¹ V/m² where it is small.", "The remaining notes are on the crystal's structure and ground state.", "The ground state leaves out spin–orbit coupling, which is strong on Rh, and can change or remove the moments, and with them the order and any gap."]}, "run_times": {"this_property": ["r²SCAN single point with electric field gradients, 2 runs (8 atoms, spin-polarised): 38 s (1,792 k-points) and 70 s (3,920 k-points) on 16 vCPUs (AMD EPYC).", "r²SCAN single point (8 atoms, 864 k-points, spin-polarised): 96 s on 4 vCPUs (AMD EPYC).", "Together these used 35 vCPU-minutes."]}}